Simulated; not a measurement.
{"formula": "Y2ScAuO", "space_group": "P4/mmm", "property": "optical response and colour of a metal", "method": {"name": "r²SCAN", "program": "dft", "known_error": "In our tests on 21 metals, its reflectance near 633 nm missed the measured one by 4 percentage points in the median, but by 19 to 28 in copper, TiN and AuAl₂, and in an earlier test by 38 in VN."}, "notes": ["The spectrum is that of independent particles, without local fields or spin–orbit coupling. The free electrons' damping isn't calculated, but taken as 0.1 eV. The transitions between bands are smeared by 0.1 eV, and their lifetimes, which would smooth peaks and dips, are left out.", "A reflectance is a flat surface's at normal incidence, and the colour is that of its mirror reflection in daylight. They and ε are means over polarisations. The film is free-standing and has that mean ε, and the sunlight is AM1.5G. The sphere is far smaller than the wavelength, and a value for a range is a mean over photon energy. The dip is the lowest clear local minimum from 390 to 750 nm, and its place is only rough.", "r²SCAN puts the filled d bands of Au too high, so any transitions from them begin too low, in a true metal by some tenths of an eV. These are the figures of the magnetic order that is given, and can change much with that order. The plasma energy and colour can be far off if the moments are false.", "The lowest plasmon is taken as the first energy at which ε₁ rises through zero with an ε₂ under 2, or under 5 if that zero is sharp. The strongest peak of energy loss can lie far higher."], "caution": "The crystal's structure or ground state is in some doubt; see the notes after the results.", "structure": {"cell": {"a": 4.719, "c": 4.343}, "sites": [["Y", "2e", 0, 0.5, 0.5], ["Sc", "1a", 0, 0, 0], ["Au", "1c", 0.5, 0.5, 0], ["O", "1b", 0, 0, 0.5]], "relaxed_in": "r²SCAN", "starting_structure": "a calculated one from the Alexandria database"}, "values": {"unscreened_plasma_energy_of_free_electrons_eV": 2.89, "least_unscreened_plasma_energy_over_polarisations_eV": 2.75, "polarisation_of_plasmon_and_onset": "along c", "lowest_plasmon_eV": 3.58, "interband_onset_eV": null, "width_of_clear_window_above_plasmon_eV": 0.0, "reflectance_percent": {"450 nm": 45, "550 nm": 56, "633 nm": 48, "650 nm": 48}, "permittivity_at_633_nm": {"ε1": 2.8, "ε2": 17}, "dip_in_reflectance": {"wavelength_nm": 630, "reflectance_percent": 48}, "interband_ε2": {"0.5 eV": 29, "0.75 eV": 24, "1 eV": 21, "1.25 eV": 21, "1.5 eV": 19, "2 eV": 17, "3 eV": 7.4, "5 eV": 6.2}, "colour_CIELAB": {"L*": 78, "a*": -8, "b*": 8, "C*": 11}, "sunlight_absorbed_by_an_opaque_piece_percent": 49, "daylight_through_a_10_nm_film_percent": 27, "width_of_hyperbolic_range_eV": 0.0, "absorption_of_a_small_sphere_in_water_um2_per_um3": {"400 to 700 nm": 23, "700 to 1350 nm": 6.4}, "mean_interband_ε2_from_800_to_2500_nm": 22}, "ground_state": {"method": "r²SCAN", "program": "dft", "energy_above_hull_meV_per_atom": 107, "magnetic_order": "ferromagnetic", "kind_of_order_is_decided_in_this_method": false}, "notes_on_the_results": {"notes": ["The free electrons' plasma energy is 2.89 eV (2.8 across c and 3.2 along c). The plasmon is given for light polarised along c, where the crystal conducts best. That polarisation's ε₁ first rises through zero at 1.01 eV, but with an ε₂ of 17 that is too damped to count as a plasmon. The lowest zero that is sharp, or has little loss, is the plasmon at 3.58 eV. By axis, the lowest plasmons are: none under 8 eV (a zero at 0.57 eV is too damped) across c and 3.58 eV (a zero at 1.01 eV is too damped) along c.", "Up to 8 eV, the mean ε₂ of the transitions between bands has a local peak of 8.6 at 5.6 eV. For light polarised along c, the ε₂ of the transitions between bands is already over 1 at 0.3 eV, the lowest energy that is looked at, so no onset is given. It is over 1 at the plasmon, so no clear window, in which it would stay under 1, opens there.", "Between 0.5 and 5 eV, a small sphere of it in water absorbs with its most prominent peak at 3.44 eV, where its cross-section for each volume is 52 μm² per μm³ and ε is −1.5 + 3.5i for the polarisation that absorbs most. The sphere's plasmon needs ε₁ near −3.5 and a small ε₂.", "From 2.89 eV to 3.57 eV, ε₁ is negative for one polarisation and positive for another, and that is the widest of several such stretches. But to count as hyperbolic it has to be larger in size than ε₂ in both, and no such range is 0.05 eV wide. Within that stretch it comes nearest at 3.08 eV, where ε is 1.1 + 7.5i across c and −2.6 + 7.5i along c.", "The remaining notes are on the crystal's structure and ground state.", "DFT often gives a metal weak moments that the real one lacks, so this one's may not be real."]}, "run_times": {"this_property": ["r²SCAN single point with independent-particle optics (5 atoms, 896 k-points, 448-point k-mesh for the optics, 74 bands, k·p interpolation between the k-points, spin-polarised): 58 s on 4 vCPUs (Intel Xeon)."]}}